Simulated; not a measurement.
{"material": "amorphous Al₅₉Ge₄₁ oxide", "family": "silicate glasses and oxynitrides", "design": {"base": "Al", "second": "Ge", "second_percent": 41, "third": null, "third_percent": 0, "fourth": null, "fourth_percent": 0, "nitrogen": 0}, "nominal_atomic_percent": {"Al": 21.81, "Ge": 15.16, "O": 63.03}, "method": "One cell of this glass, which learned potentials quenched from the melt and DFT then relaxed. One cell's values scatter about the glass's. Springs kept the hot anions from pairing. So fast a quench leaves more disorder than a real glass has, and the composition may really crystallise or unmix. VASP then calculated the cells in r²SCAN+rVV10 at one k-point, without spin. A cell counts as relaxed if no force is over 0.15 eV/Å. A learned potential proposes how the ions follow a strain or a field, and directions in which it slides are pinned. That can leave one cell's modulus a fifth too high. The moduli are Voigt's averages, an upper bound. Neighbours are counted within 1.32 times the cation's usual distance to its three nearest anions, and their means are over the cations. The mean bond length averages each kind of bond's median. The formation energy is from the elements' crystals and molecules, whose runs had their own cutoff and k-meshes, with no correction. The electrons' responses are plain r²SCAN's. The spectrum is of independent electrons on a finer mesh, with the empty bands raised by HSE06's shift. Tauc's line is fitted where α is 30,000 to 200,000 per cm, and no gap is given where it ends well below the cells' lowest transitions. The index is at 633 nm, from ε∞ in a finite field, with that spectrum's dispersion.", "check_against_measurements": {"summary": "Against measurements on dense films and bulk glasses of oxides and oxynitrides, this method's mean error, and its root-mean-square error in a change, were: density 1% low and 5% (45 cases); Young's modulus 18% low and 21% (29 cases); index 1% high and 3% (34 cases); dielectric constant κ 3% low and 37% (76 cases); Tauc gap 13% low and 23% (31 cases, and 1 with no value). Over amorphous materials of all sorts, they were 1% high and 2% for 50 bond lengths, and 1% high and 13% for 53 coordination numbers. No formation energy or thermal conductivity was compared.", "properties": {"density": {"bar": "met", "least_change_taken_as_resolved": "12%"}, "Young's modulus": {"bar": "missed, with an error in a change of 21% (23% among films), against a bar of 11% and 64% for predicting no change", "least_change_taken_as_resolved": "26%"}, "refractive index": {"bar": "missed, with an error in a change of 4.1% among films, against a bar of 3.5% and 19% for predicting no change", "least_change_taken_as_resolved": "7%"}, "dielectric constant κ": {"bar": "missed, with an error in a change of 37% (45% among films), against a bar of 15% and 90% for predicting no change", "least_change_taken_as_resolved": "57%"}, "Tauc gap": {"bar": "missed, with an error in a change of 23%, against a bar of 9% and 39% for predicting no change", "least_change_taken_as_resolved": "26%"}, "mean bond length": {"bar": "missed, with an error in a change of 2.7% among films, against a bar of 2% and 22% for predicting no change", "least_change_taken_as_resolved": "4%"}, "mean coordination number": {"bar": "missed, with an error in a change of 13% (15% among films), against a bar of 10% and 69% for predicting no change", "least_change_taken_as_resolved": "17%"}}}, "atoms_in_the_cell": {"Al": 22, "Ge": 15, "O": 63}, "density_g_per_cm3": 3.827, "youngs_modulus_gpa": 129.806, "mean_coordination": 4.595, "mean_bond_length_angstrom": 1.802, "formation_energy_ev_per_atom": -2.526, "static_dielectric_constant": 8.432, "refractive_index": 1.726, "tauc_gap_ev": 4.372, "bulk_modulus_gpa": 93.209, "shear_modulus_gpa": 51.19, "electronic_dielectric_constant": 2.923, "hse06_gap_between_levels_at_gamma_ev": 4.357, "failures": [], "structure_from_the_learned_potential": {"cubic_cell_side_angstrom": 10.538, "positions_angstrom": {"Al": [[4.625, 6.689, 2.386], [5.631, 9.553, 10.027], [7.405, 1.343, 4.428], [0.77, 9.138, 9.002], [3.237, 9.02, 3.205], [1.935, 0.289, 6.036], [10.448, 3.892, 0.017], [8.968, 9.275, 3.953], [5.347, 7.079, 7.438], [2.66, 8.811, 0.565], [0.359, 9.985, 2.425], [6.279, 6.828, 10.05], [1.266, 6.238, 9.524], [4.447, 4.515, 0.925], [10.465, 2.581, 7.476], [9.716, 7.44, 6.518], [5.421, 4.053, 8.718], [5.674, 3.404, 3.509], [10.172, 1.397, 4.847], [8.435, 9.359, 0.767], [5.934, 9.233, 4.09], [1.57, 5.231, 2.071]], "Ge": [[2.847, 7.837, 5.652], [9.239, 1.743, 1.708], [4.605, 2.156, 6.168], [8.452, 4.288, 5.527], [8.125, 4.465, 8.797], [3.447, 0.08, 8.546], [4.932, 1.102, 1.955], [9.253, 0.136, 7.282], [0.772, 5.717, 4.96], [8.946, 7.404, 9.011], [6.251, 10.222, 6.981], [2.561, 3.392, 8.981], [1.896, 1.263, 0.471], [2.318, 3.153, 4.205], [6.499, 6.21, 4.432]], "O": [[10.18, 9.117, 7.515], [4.123, 3.766, 9.905], [5.526, 5.968, 0.874], [3.053, 1.535, 9.469], [6.061, 1.164, 5.929], [9.792, 3.062, 5.774], [3.665, 7.514, 7.095], [9.413, 9.012, 2.2], [8.601, 0.714, 5.691], [1.819, 9.152, 2.163], [3.952, 8.175, 1.65], [6.146, 1.686, 3.172], [1.34, 10.237, 10.36], [1.727, 7.855, 9.944], [1.386, 2.908, 10.444], [6.887, 3.509, 9.495], [6.09, 7.598, 3.378], [0.684, 6.079, 3.29], [4.854, 3.12, 1.898], [6.954, 8.486, 0.337], [8.063, 5.48, 4.244], [8.979, 1.843, 3.454], [7.687, 10.036, 7.888], [5.708, 0.379, 0.622], [4.579, 3.335, 7.388], [10.446, 10.294, 4.08], [5.757, 8.131, 8.849], [9.483, 1.45, 8.414], [2.291, 5.108, 8.801], [3.12, 1.043, 1.715], [3.257, 5.56, 1.752], [9.545, 8.735, 9.999], [3.517, 7.417, 4.048], [5.891, 6.268, 6.002], [7.687, 4.396, 7.116], [5.614, 5.769, 8.66], [0.428, 1.101, 1.704], [7.078, 3.204, 4.777], [9.015, 8.052, 5.08], [9.879, 5.59, 5.976], [3.801, 9.545, 9.96], [5.392, 5.183, 3.454], [8.178, 7.32, 7.49], [0.672, 5.41, 0.502], [9.251, 3.336, 1.089], [4.626, 10.152, 3.304], [5.251, 0.119, 8.387], [10.499, 6.758, 8.447], [7.406, 10.094, 3.824], [1.731, 3.562, 2.646], [9.831, 3.992, 8.88], [1.184, 7.215, 5.849], [0.331, 0.874, 6.484], [1.63, 2.827, 7.636], [2.525, 9.483, 5.0], [3.472, 0.936, 6.693], [1.594, 1.641, 4.649], [8.046, 6.049, 9.835], [8.397, 0.563, 0.815], [5.72, 9.013, 5.868], [2.013, 4.513, 5.277], [2.056, 9.84, 7.783], [4.13, 2.863, 4.584]]}}, "structure_relaxed_by_dft": {"cubic_cell_side_angstrom": 10.53, "positions_angstrom": {"Al": [[4.611, 6.69, 2.397], [5.624, 9.55, 10.02], [7.403, 1.354, 4.424], [0.773, 9.13, 8.994], [3.232, 9.02, 3.198], [1.931, 0.284, 6.029], [10.448, 3.892, 10.53], [8.963, 9.256, 3.954], [5.355, 7.065, 7.439], [2.655, 8.803, 0.559], [0.355, 9.974, 2.416], [6.276, 6.825, 10.052], [1.268, 6.231, 9.498], [4.435, 4.517, 0.947], [10.464, 2.603, 7.463], [9.718, 7.432, 6.527], [5.42, 4.044, 8.737], [5.658, 3.403, 3.52], [10.165, 1.399, 4.841], [8.423, 9.348, 0.775], [5.935, 9.234, 4.085], [1.553, 5.232, 2.061]], "Ge": [[2.853, 7.829, 5.65], [9.231, 1.752, 1.706], [4.602, 2.156, 6.174], [8.444, 4.286, 5.525], [8.119, 4.459, 8.795], [3.448, 0.072, 8.526], [4.925, 1.109, 1.957], [9.258, 0.146, 7.284], [0.759, 5.715, 4.955], [8.931, 7.41, 9.004], [6.26, 10.215, 6.98], [2.58, 3.379, 8.955], [1.895, 1.266, 0.466], [2.314, 3.154, 4.189], [6.497, 6.207, 4.428]], "O": [[10.169, 9.106, 7.52], [4.122, 3.772, 9.921], [5.513, 5.966, 0.879], [3.055, 1.531, 9.456], [6.059, 1.165, 5.924], [9.796, 3.061, 5.76], [3.676, 7.52, 7.099], [9.403, 8.99, 2.201], [8.591, 0.723, 5.689], [1.81, 9.131, 2.16], [3.95, 8.177, 1.647], [6.15, 1.691, 3.167], [1.335, 10.227, 10.346], [1.726, 7.842, 9.931], [1.383, 2.904, 10.42], [6.887, 3.497, 9.511], [6.086, 7.6, 3.375], [0.658, 6.077, 3.28], [4.816, 3.11, 1.916], [6.942, 8.48, 0.342], [8.066, 5.479, 4.229], [8.978, 1.862, 3.457], [7.692, 10.044, 7.902], [5.701, 0.385, 0.618], [4.559, 3.315, 7.42], [10.427, 10.291, 4.068], [5.765, 8.127, 8.84], [9.496, 1.469, 8.415], [2.296, 5.099, 8.782], [3.11, 1.02, 1.717], [3.244, 5.559, 1.77], [9.536, 8.733, 10.001], [3.519, 7.411, 4.038], [5.884, 6.25, 6.0], [7.676, 4.368, 7.117], [5.622, 5.758, 8.659], [0.427, 1.097, 1.701], [7.069, 3.204, 4.781], [9.022, 8.038, 5.083], [9.867, 5.579, 5.986], [3.798, 9.527, 9.945], [5.384, 5.181, 3.451], [8.161, 7.312, 7.479], [0.675, 5.409, 0.487], [9.25, 3.343, 1.074], [4.623, 10.148, 3.309], [5.255, 0.118, 8.378], [10.486, 6.755, 8.429], [7.409, 10.091, 3.822], [1.714, 3.557, 2.629], [9.836, 3.998, 8.859], [1.184, 7.211, 5.85], [0.328, 0.867, 6.471], [1.638, 2.819, 7.61], [2.52, 9.474, 4.988], [3.468, 0.925, 6.684], [1.595, 1.64, 4.642], [8.041, 6.047, 9.832], [8.391, 0.557, 0.822], [5.725, 9.01, 5.86], [2.025, 4.525, 5.259], [2.045, 9.826, 7.767], [4.127, 2.869, 4.592]]}}, "run_times": ["melt and quench on the learned potential PET-MAD-S 1.6 (with VASP's single points, to correct its pressure), 6 runs (100 to 103 atoms): 3,358 to 7,110 s each on 4 vCPUs (AMD EPYC, Intel Xeon).", "r²SCAN+rVV10 relaxation in VASP, 6 runs (100 to 103 atoms): 318 to 709 s each on 16 vCPUs (AMD EPYC, Intel Xeon).", "r²SCAN response to a field in VASP, 4 runs (100 to 103 atoms): 975 to 1,806 s each on 16 vCPUs (AMD EPYC, Intel Xeon).", "r²SCAN+rVV10 force constants in VASP, 4 runs (100 to 103 atoms): 862 to 982 s each on 16 vCPUs (AMD EPYC, Intel Xeon).", "r²SCAN+rVV10 elastic constants in VASP, with no result: 2,014 s on 16 vCPUs (Intel Xeon).", "HSE06 levels in VASP, 4 runs (100 to 103 atoms): 139 to 210 s each on 16 vCPUs (AMD EPYC, Intel Xeon).", "r²SCAN optical spectrum in VASP, 4 runs (100 to 103 atoms): 459 to 1,032 s each on 16 vCPUs (AMD EPYC, Intel Xeon).", "r²SCAN+rVV10 elastic constants in VASP, 5 runs (100 to 103 atoms): 1,104 to 2,009 s each on 16 vCPUs (AMD EPYC, Intel Xeon)."]}